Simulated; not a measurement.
{"formula": "Fe2B2O5", "space_group": "P-1", "property": "relaxed structure and ground state", "method": {"name": "PBE0", "program": "dft", "in_general": "The crystal is relaxed with density functional theory in a plane-wave PAW code, using PBE0, a hybrid functional with a quarter of exact exchange, with spin. DFT starts from a learned potential's guess (PET-MAD or PET-OMat) where that lies near the starting structure, and from the starting structure too where the guess goes far. A few collinear magnetic orders are tried wherever a moment survives, and the relaxation keeps the starting symmetry unless such an order lowers it. All this is at 0 K, for perfectly ordered crystals, without zero-point energy, spin–orbit coupling, a Hubbard U or long-range dispersion forces. Here r²SCAN relaxes each crystal first and searches its magnetic orders. PBE0 then relaxes it again on a coarser k-mesh, and its energy is corrected to the usual mesh by the change that r²SCAN shows between the two. In HSE06, where we tested it, that leaves an error of about 2 meV per atom in an insulator, and up to 20 in a metal. Where both functionals give a crystal no moments and a gap of over 0.15 eV, and r²SCAN shows that the coarser mesh displaces its structure, that is corrected in the same way."}, "structure": {"cell": {"a": 3.279, "b": 6.126, "c": 9.368, "alpha": 104.31, "beta": 91.07, "gamma": 91.56}, "sites": [["Fe", "2i", 0.2379, 0.3635, 0.1009], ["Fe", "2i", 0.2645, 0.789, 0.6366], ["B", "2i", 0.3029, 0.3198, 0.6456], ["B", "2i", 0.3391, 0.8755, 0.1687], ["O", "2i", 0.2196, 0.0875, 0.1791], ["O", "2i", 0.2381, 0.2723, 0.4989], ["O", "2i", 0.256, 0.5258, 0.7386], ["O", "2i", 0.2629, 0.6905, 0.0566], ["O", "2i", 0.4329, 0.141, 0.7041]], "relaxed_in": "PBE0", "starting_structure": "a calculated one from the Materials Project", "before_relaxation": {"space_group": "P-1", "cell": {"a": 3.212, "b": 6.18, "c": 9.302, "alpha": 104.31, "beta": 90.26, "gamma": 91.57}, "sites": [["Fe", "2i", 0.241, 0.363, 0.1009], ["Fe", "2i", 0.2489, 0.7955, 0.6412], ["B", "2i", 0.3022, 0.3229, 0.6447], ["B", "2i", 0.3427, 0.8731, 0.1682], ["O", "2i", 0.2337, 0.0867, 0.178], ["O", "2i", 0.2376, 0.2768, 0.4969], ["O", "2i", 0.2536, 0.527, 0.7396], ["O", "2i", 0.2562, 0.6892, 0.0566], ["O", "2i", 0.4327, 0.1441, 0.703]]}}, "values": {"volume_Å3_per_atom": 10.12, "density_g_per_cm3": 3.89, "formation_energy_eV_per_atom": -2.126, "band_gap_eV": 4.28, "least_direct_gap_eV": 4.45, "magnetic_order": "antiferromagnetic", "net_spin_moment_μB_per_formula_unit": 0.0, "largest_atomic_spin_moment_μB": 3.43}, "notes_on_the_results": {"notes": ["Relaxed Fe₂B₂O₅: space group P-1, 18 atoms in the primitive cell, 10.12 Å³ per atom, 3.89 g/cm³", "Neighbours: Fe1 and Fe2 have 6 O at 2.00 to 2.37 Å. B1 and B2 have 3 O at 1.34 to 1.42 Å. O1 has 1 B at 1.35 Å and 3 Fe (1 at 2.00, 1 at 2.36 and 1 at 2.37 Å). O2 has 1 B at 1.34 Å and 2 Fe at 2.03 and 2.07 Å. O3 and O4 have 1 B at 1.36 Å and 3 Fe at 2.07 to 2.23 Å. O5 has 2 B at 1.41 and 1.42 Å (135° apart) and 1 Fe at 2.15 Å. The shortest Fe–Fe distance is 3.22 Å.", "Formation energy: −2.126 eV per atom, from ferromagnetic bcc Fe (space group Im-3m), α-rhombohedral B (space group R-3m) and O₂ molecules.", "Magnetism: antiferromagnetic, with no net moment. Spins are parallel out to 3.29 Å, and opposed in all of the Fe2–Fe2 pairs at 4.14 Å and in all at 4.18 Å. The spins form alternating (011) layers, 4.5 Å apart. The moments within atomic spheres, whose radii are about 0.4 of each atom's shortest bond and so grow with it, are Fe1 ±3.43, Fe2 ±3.43, O1 ±0.06, O2 ±0.05, O3 ±0.06, O4 ±0.06 μB. r²SCAN searched the magnetic orders from 35 collinear starts, and its best with opposed spins was then relaxed in PBE0, as were parallel spins. In PBE0 it lies 3.8 meV per Fe below them. In r²SCAN itself, the best order with opposed spins lies 6.7 meV per Fe below parallel spins.", "r²SCAN had relaxed the crystal to 9.99 Å³ per atom.", "Band gap (PBE0): 4.28 eV, indirect. The least direct gap is 4.45 eV. That is in the zone of the magnetic cell, which is twice as large as the crystal's primitive cell and folds its bands. On this structure r²SCAN's gap is 0.79 eV, and direct."]}, "run_times": {"this_calculation": ["The learned potential PET-OMat, first guess at the structure, which DFT may not use (18 atoms): 10 s on 4 vCPUs (AMD EPYC).", "r²SCAN single point, 24 runs (spin-polarised): from 9 s (36 atoms, 40 k-points, light settings) to 82 s (36 atoms, 120 k-points) on 16 vCPUs, summing to 7.4 min.", "r²SCAN single point, 20 runs: from 5 s (18 atoms, 80 k-points, light settings) to 2.0 min (36 atoms, 120 k-points, spin-polarised) on 4 vCPUs, summing to 15 min.", "r²SCAN single point, 4 runs (36 atoms, spin-polarised, light settings): from 3 s (45 k-points) to 4 s (40 k-points) on one H100 GPU, summing to 13 s.", "r²SCAN relaxation (18 atoms, 108 k-points, spin-polarised, 10 steps): 51 s on 16 vCPUs (AMD EPYC).", "PBE0 single point (36 atoms, 32 k-points, spin-polarised): 2.7 min on 32 vCPUs (AMD EPYC).", "PBE0 single point, 2 runs (spin-polarised): 98 s (36 atoms, 20 k-points) and 2.5 min (18 atoms, 64 k-points) on 16 vCPUs (AMD EPYC).", "PBEsol+U single point, 4 runs (spin-polarised): from 5 s (18 atoms, 20 k-points) to 39 s (36 atoms, 12 k-points) on 4 vCPUs, summing to 63 s.", "PBEsol+U search for the lowest filling of the orbitals, 2 runs (spin-polarised, light settings): 65 s (18 atoms, 20 k-points) and 83 s (36 atoms, 12 k-points) on 4 vCPUs.", "PBE0 single point (36 atoms, 32 k-points, spin-polarised): 9.3 min on 32 vCPUs (AMD EPYC).", "PBE0 single point (18 atoms, 64 k-points, spin-polarised): 7.9 min on 16 vCPUs (Intel Xeon).", "PBE0 relaxation (36 atoms, 32 k-points, spin-polarised, 6 steps): 5.2 min on 32 vCPUs (AMD EPYC).", "PBE0 relaxation (18 atoms, 64 k-points, spin-polarised, 6 steps): 4.0 min on 16 vCPUs (AMD EPYC).", "r²SCAN single point with band energies, 2 runs (36 atoms, 120 k-points, spin-polarised): 46 s (bands at 38 k-points) and 2.5 min (bands at 194 k-points) on 16 vCPUs (AMD EPYC).", "PBE0 single point with band energies (36 atoms, 20 k-points, bands at 1 k-point, spin-polarised): 2.0 min on 16 vCPUs (AMD EPYC).", "Together these used 18 vCPU-hours and 13 s of an H100."]}}